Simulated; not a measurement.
{"formula": "NiScInTe3", "space_group": "Cmcm", "property": "electric field gradients and quadrupole couplings", "method": {"name": "r²SCAN+rVV10", "program": "our DFT code", "known_error": "In our tests on 74 crystals, none a known magnet or with a U, 83 quadrupole couplings lay typically 10% from the measured ones, but small ones can be far off, and in four salts with nearly degenerate d orbitals Fe's Mössbauer splittings were mostly 1.6 to 3 times too large."}, "notes": ["The gradients are for atoms at rest. Vzz is the tensor's principal value of largest size. A coupling is the size of eQVzz/h, for the isotope's tabulated quadrupole moment Q (Stone, IAEA, INDC(NDS)-0833, 2021). A site's number counts its element's sites in the structure's order.", "Spin–orbit coupling is left out, which can move the gradients at and beside In and Te. In our tests it moved some heavy elements' by next to nothing, and Bi's in Bi₂Se₃ by over half.", "The gradient at Ni is less sure than the known error says. In our repeats of gradients over 0.3 × 10²¹ V/m² that passed our other checks, our DFT code's and VASP's sizes differed by over a quarter at 17 of 48 sites of Ni and 12 of 44 of Ir, against 4% of all others."], "caution": "Some of these results are doubtful; see the notes after them.", "values": {"sites": {"Ni": {"Vzz_1e21_V_per_m2": 3.49, "asymmetry": 0.31, "isotope": "61Ni", "quadrupole_coupling_size_MHz": 13.7, "highest_NQR_line_MHz": 6.95}, "Sc": {"Vzz_1e21_V_per_m2": -1.01, "asymmetry": 0.07, "isotope": "45Sc", "quadrupole_coupling_size_MHz": 5.39, "highest_NQR_line_MHz": 1.16}, "In": {"Vzz_1e21_V_per_m2": -2.54, "asymmetry": 0.34, "Vzz_axis": "along a", "isotope": "115In", "quadrupole_coupling_size_MHz": 47.5, "highest_NQR_line_MHz": 7.84}, "Te1": {"Vzz_1e21_V_per_m2": -15.9, "asymmetry": 0.24}, "Te2": {"Vzz_1e21_V_per_m2": 7.88, "asymmetry": 0.73}}}, "structure": {"cell": {"a": 3.971, "b": 14.691, "c": 10.608}, "sites": [["Ni", "4c", 0, 0.4748, 0.25], ["Sc", "4a", 0, 0, 0], ["In", "4c", 0, 0.7565, 0.25], ["Te", "4c", 0, 0.0805, 0.25], ["Te", "8f", 0, 0.3637, 0.0667]], "relaxed_in": "r²SCAN+rVV10", "starting_structure": "a calculated one from the Open Quantum Materials Database"}, "ground_state": {"method": "r²SCAN+rVV10", "program": "our DFT code", "energy_above_hull_meV_per_atom": 114, "magnetic_order": "antiferromagnetic"}, "notes_on_the_results": {"notes": ["By Löwdin's projections, In's p orbital along the axis of Vzz holds 0.46 electrons, and the two across it 0.45 each on average. These counts move charge from anions to cations, so they compare only between sites with like neighbours, and to about 0.03 electron. In our tests an imbalance of under 0.2 electron followed the gradient poorly.", "At Ni, Sc, Te1 and Te2, a coarser mesh of k-points may change the gradient by up to a quarter, or by 0.04 × 10²¹ V/m² where it is small.", "The gradients are those of the magnetic state, whose order, uneven filling of the orbitals or slight distortion can give a site a gradient or an asymmetry that the structure's symmetry forbids. Where it makes a site's atoms differ, the largest is given. Vzz runs from −1.01 to −0.67 at Sc and from +7.05 to +7.88 at Te2. An NQR line leaves out the hyperfine field of that order, which would split it.", "The remaining notes are on the crystal's structure and ground state.", "DFT often gives a metal weak moments that the real one lacks, so this one's may not be real.", "In its magnetic order, a distortion strains the crystal by up to 0.4% and shifts atoms by up to 0.10 Å, which is averaged out in the structure that is given."]}, "run_times": {"this_property": ["Our DFT code, r²SCAN+rVV10 single point with electric field gradients, 2 runs (24 atoms, spin-polarised): 3.2 min (160 k-points) and 5.0 min (375 k-points) on 16 vCPUs (Intel Xeon).", "Our DFT code, r²SCAN+rVV10 single point (24 atoms, 160 k-points, spin-polarised): 5.8 min on 16 vCPUs (Intel Xeon).", "Together these used 3.7 vCPU-hours."]}}